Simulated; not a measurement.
{"formula": "Y6NiBi2", "space_group": "P-62m", "property": "electric field gradients and quadrupole couplings", "method": {"name": "r²SCAN+rVV10", "program": "our DFT code", "known_error": "In our tests on 74 crystals, none a known magnet or with a U, 83 quadrupole couplings lay typically 10% from the measured ones, but small ones can be far off, and in four salts with nearly degenerate d orbitals Fe's Mössbauer splittings were mostly 1.6 to 3 times too large."}, "notes": ["The gradients are for atoms at rest. Vzz is the tensor's principal value of largest size. A coupling is the size of eQVzz/h, for the isotope's tabulated quadrupole moment Q (Stone, IAEA, INDC(NDS)-0833, 2021, and for Bi arXiv:2503.19488). A site's number counts its element's sites in the structure's order. The gradients are calculated with harder PAW data than usual, which can change the gradients at elements other than Bi by about a tenth.", "Spin–orbit coupling is left out, which can move the gradients at and beside Bi. In our tests it moved some heavy elements' by next to nothing, and Bi's in Bi₂Se₃ by over half.", "The gradient at Ni is less sure than the known error says. In our repeats of gradients over 0.3 × 10²¹ V/m² that passed our other checks, our DFT code's and VASP's sizes differed by over a quarter at 17 of 48 sites of Ni and 12 of 44 of Ir, against 4% of all others.", "The gradients are those of the magnetic state, whose order, uneven filling of the orbitals or slight distortion can give a site a gradient or an asymmetry that the structure's symmetry forbids. Where it makes a site's atoms differ, the largest is given. An NQR line leaves out the hyperfine field of that order, which would split it.", "The remaining notes are on the crystal's structure and ground state.", "r²SCAN+rVV10 can give a metal moments that are too large, or that the real one lacks, and can choose the wrong order."], "caution": "Some of these results are doubtful; see the notes after them.", "structure": {"cell": {"a": 8.383, "c": 4.092}, "sites": [["Y", "3f", 0.4022, 0, 0], ["Y", "3g", 0.7651, 0, 0.5], ["Ni", "1a", 0, 0, 0], ["Bi", "2d", "1/3", "2/3", 0.5]], "relaxed_in": "r²SCAN+rVV10", "starting_structure": "a calculated one from the Open Quantum Materials Database"}, "values": {"sites": {"Y1": {"Vzz_1e21_V_per_m2": -2.43, "asymmetry": 0.79}, "Y2": {"Vzz_1e21_V_per_m2": -3.24, "asymmetry": 0.75}, "Ni": {"Vzz_1e21_V_per_m2": 6.45, "asymmetry": 0.0, "isotope": "61Ni", "quadrupole_coupling_size_MHz": 25.3, "highest_NQR_line_MHz": 12.6}, "Bi": {"Vzz_1e21_V_per_m2": -9.23, "asymmetry": 0.0, "Vzz_axis": "along c", "isotope": "209Bi", "quadrupole_coupling_size_MHz": 94.1, "highest_NQR_line_MHz": 15.7}}}, "ground_state": {"method": "r²SCAN+rVV10", "program": "our DFT code", "energy_above_hull_meV_per_atom": 4, "magnetic_order": "ferromagnetic"}, "notes_on_the_results": {"notes": ["By Löwdin's projections, Bi's p orbital along the axis of Vzz holds 1.31 electrons, and the two across it 1.30 each on average. These counts move charge from anions to cations, so they compare only between sites with like neighbours, and to about 0.03 electron. In our tests an imbalance of under 0.2 electron followed the gradient poorly.", "At Y1, Y2 and Ni, a coarser mesh of k-points may change the gradient by up to a quarter, or by 0.04 × 10²¹ V/m² where it is small."]}, "run_times": {"this_property": ["Our DFT code, r²SCAN+rVV10 single point with electric field gradients, 2 runs (9 atoms, spin-polarised, 800 eV cutoff): 3.7 min (1,024 k-points) and 6.1 min (2,000 k-points) on 16 vCPUs (AMD EPYC).", "Our DFT code, r²SCAN+rVV10 single point (9 atoms, 432 k-points, spin-polarised): 56 s on 16 vCPUs (AMD EPYC).", "Together these used 2.9 vCPU-hours."]}}